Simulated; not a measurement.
{"formula": "Ba3CdGe2O8", "space_group": "P-3m1", "property": "spin–orbit splittings at the band edges", "method": {"name": "r²SCAN with spin–orbit coupling", "program": "dft", "known_error": "In our tests on 11 semiconductors with no atom heavier than tellurium, r²SCAN's split-off energies were typically 5% under the measured ones (in Carrier and Wei, arXiv:cond-mat/0403409), while its gaps are usually too narrow, and its spin splittings have had only one test against measurement (Sakano et al., arXiv:1205.3005)."}, "notes": ["The bands, and so the gap, were made self-consistent with spin–orbit coupling, with no atom moved.", "The crystal has an inversion, which with time reversal keeps every level twofold, so no band's spins are split.", "Coordinates of k are in the reciprocal axes of the conventional cell.", "The remaining notes are on the crystal's structure and ground state.", "The gap in r²SCAN is typically 20 to 30% too narrow, by our tests."], "values": {"r²SCAN_gap_without_the_coupling_eV": 3.86, "r²SCAN_gap_with_the_coupling_eV": 3.86, "valence_top_at": "near k = (0.33, 0, 0.12)", "conduction_bottom_at": "Γ", "valence_spin_splitting_meV": 0, "valence_spin_splitting_coefficient_α_eV_Å": 0, "conduction_spin_splitting_meV": 0, "conduction_spin_splitting_coefficient_α_eV_Å": 0}, "structure": {"cell": {"a": 5.855, "c": 7.494}, "sites": [["Ba", "1a", 0, 0, 0], ["Ba", "2d", "1/3", "2/3", 0.3413], ["Cd", "1b", 0, 0, 0.5], ["Ge", "2d", "1/3", "2/3", 0.786], ["O", "2d", "1/3", "2/3", 0.0154], ["O", "6i", 0.1728, 0.8272, 0.6936]], "relaxed_in": "r²SCAN", "starting_structure": "a calculated one from the Materials Project"}, "ground_state": {"method": "r²SCAN", "program": "dft", "energy_above_hull_meV_per_atom": 10, "magnetic_order": "none"}, "notes_on_the_results": {"notes": ["Without the coupling, neither edge is a threefold level that lies clear of the other bands, so no split-off energy is given."]}, "run_times": {"this_property": ["r²SCAN+SOC single point with band energies (14 atoms, 48 k-points, with a search for the band edges over many further k-points): 17 s on 16 vCPUs (Intel Xeon)."]}}